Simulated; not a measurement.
{"formula": "LaMg2Ag", "space_group": "Cmcm", "property": "relaxed structure and formation energy", "method": {"name": "r²SCAN", "program": "dft", "known_error": "On alloys and other crystals with few anions or none in our tests, it missed measured formation enthalpies by 0.05 eV per atom and volumes by 1.5% on average. Its competing phases and elements may have used one too. Put on one zero, their energies agreed within 0.13 meV per atom in nine of ten, but about one magnetic run in fifty ended in another state."}, "notes": ["A learned potential took the relaxation's first steps, and DFT finished it. No distortion of lower symmetry was looked for, except any that an order of spins or orbitals brings, so the crystal may be unstable against one.", "The hull is built from a list of measured and predicted phases of these elements, in the same method. Most of those were relaxed by a learned potential and then loosely by DFT, which in a few left the potential's cell as it was.", "In our tests the cohesive energies of 22 transition metals missed by 0.4 eV per atom on average, and a compound carries its elements' errors in proportion.", "The states at the Fermi level are averaged over about 0.1 eV.", "The formation energy is relative to double hcp La, hcp Mg and fcc Ag."], "structure": {"cell": {"a": 4.671, "b": 10.604, "c": 8.183}, "sites": [["La", "4c", 0, 0.0591, 0.25], ["Mg", "8f", 0, 0.3514, 0.0558], ["Ag", "4c", 0, 0.7714, 0.25]], "relaxed_in": "r²SCAN", "before_relaxation": {"source": "a calculated one from the Alexandria database", "space_group": "Cmcm", "cell": {"a": 4.67, "b": 10.67, "c": 8.166}, "sites": [["La", "4c", 0, 0.061, 0.25], ["Mg", "8f", 0, 0.3536, 0.0559], ["Ag", "4c", 0, 0.7728, 0.25]]}}, "values": {"formation_energy_eV_per_atom": -0.238, "energy_above_hull_meV_per_atom": 0, "cohesive_energy_eV_per_atom": 2.79, "band_gap_eV": 0.0, "states_at_fermi_level_per_eV_per_atom": 0.58, "unenhanced_sommerfeld_coefficient_mJ_per_K2_per_mol_of_atoms": 1.37, "density_g_per_cm3": 4.84, "volume_Å3_per_atom": 25.33, "magnetic_order": "none", "dimensions_of_bonding": 3, "is_polar": false, "nearest_neighbours_Å": {"Mg–Ag": 2.82, "La–Ag": 3.05}, "neighbours": {"La": "3 Ag (1 at 3.05 and 2 at 3.24 Å) and 10 Mg (2 at 3.48, 4 at 3.55 and 4 at 3.58 Å)", "Mg": "3 Ag (1 at 2.82 and 2 at 2.95 Å), 4 Mg (1 at 3.18, 1 at 3.28 and 2 at 3.30 Å) and 5 La (1 at 3.48, 2 at 3.55 and 2 at 3.58 Å)", "Ag": "6 Mg (2 at 2.82 and 4 at 2.95 Å) and 3 La (1 at 3.05 and 2 at 3.24 Å)"}, "lowest_mixture_of_other_formulas": [{"formula": "LaMgAg", "space_group": "P-62m", "share_of_atoms": 0.45, "formation_energy_eV_per_atom": -0.268, "structure_is_from": "the Materials Project"}, {"formula": "LaMg4Ag2", "space_group": "P4_2/mnm", "share_of_atoms": 0.35, "formation_energy_eV_per_atom": -0.213, "structure_is_from": "Alexandria"}, {"formula": "LaMg3", "space_group": "Fm-3m", "share_of_atoms": 0.2, "formation_energy_eV_per_atom": -0.152, "structure_is_from": "the Materials Project"}], "energy_above_that_mixture_meV_per_atom": -13}, "notes_on_the_results": {"notes": ["Another structure of this formula, one from the Materials Project in space group Fm-3m, lies 145 meV per atom above the crystal.", "The relaxed crystal is itself among the listed phases, one from OQMD.", "No lower state came from starting with parallel or opposed spins."]}, "run_times": {"relaxation_and_ground_state": ["The learned potential PET-MAD, first guess at the structure, which DFT may not use (8 atoms): 15 s on 4 vCPUs (AMD EPYC).", "r²SCAN single point, 7 runs (8 atoms): from 10 s (192 k-points, light settings) to 34 s (192 k-points, spin-polarised, light settings) on 4 vCPUs (AMD EPYC), summing to 2.8 min.", "r²SCAN single point, 4 runs (16 atoms, 96 k-points, spin-polarised, light settings): 15 to 23 s each on 16 vCPUs (AMD EPYC), summing to 78 s.", "r²SCAN relaxation (8 atoms, 240 k-points, 5 steps): 12 s on 16 vCPUs (AMD EPYC).", "r²SCAN single point with band energies (8 atoms, 240 k-points, bands at 193 k-points): 17 s on 16 vCPUs (AMD EPYC).", "Together these used 41 vCPU-minutes."]}}